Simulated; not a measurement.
{"material": "amorphous SiO₂/largely crystalline HfO₂ with an oxide layer of 75% La and 25% Nb", "family": "dipole layers between amorphous silica and largely crystalline hafnia", "design": {"dopant": "Nb", "codopant": "La", "share": 75}, "added_cations_1e14_per_cm2": {"La": 5.44, "Nb": 1.81}, "method": "Learned potentials made this structure. NEP89 quenched the two films, and PET-MAD relaxed them, and then, with every mass set to 25 u, melted the middle of the stack at 5000 K, held it at 3200 K for 4.5 ps, cooled it to 1400 K in 9 ps and then to 100 K, and relaxed it. r²SCAN at 500 eV (PAW, Γ point, dipole correction) then relaxed it for up to 12 steps, towards 0.12 eV/Å. Atoms tagged 0 stayed where the potentials put them, and those tagged 2 moved as one body. The undoped stacks' and crystalline oxides' values were calculated beforehand in the DFT code, with the same PAW files. A threshold shift is the vacuum step of a blank, which is the same stack with a layer of HfO₂, less this stack's.", "check_against_measurements": "This method missed its check: for six elements, differences between mean shifts were 0.32 V off, where 0.25 was allowed and predicting no change gives 0.44. That supports a large change's direction, and not its size. The other quantities are unchecked. No measured shift was compared for Nb.", "limits": "There is no silicon channel, gate metal or fixed charge, and the layer was put at the interface by hand. The potentials have no explicit long-range electrostatics. PET-MAD's energies favour large dipoles more than r²SCAN's do, so it probably exaggerates differences between layers. The slab's free faces can set its gap. The melt's height is fixed by an assumed volume for each oxide, which the added thickness mostly repeats.", "note": "This is one small glass. Its step scatters from glass to glass by 0.6 to 1.2 V, depending on the layer, so only the mean of many is a prediction. A state's shares are as the DFT code divides it among the atoms, and another division would give other shares.", "zero_of_the_shifts": "The blank only adds HfO₂ to HfO₂, which should shift nothing, yet its vacuum step lies 0.26 ± 0.05 V from that of the stack with no layer, for an unknown cause. So the zero of these shifts is unsure by about that much, and those from the blank were mostly more negative than the measured ones.", "threshold_shift_of_all_cells_V": {"mean": -0.548, "standard_error": 0.065, "cells": 128, "mean_from_the_stack_with_no_layer": -0.283}, "r2SCAN": {"vacuum_step_hafnia_less_silica_eV": -2.13, "slab_gap_eV": 3.536, "highest_filled_state_shares": {"Si": 0.04, "O": 0.94, "Hf": 0.0, "La": 0.03, "Nb": 0.0}, "lowest_empty_state_shares": {"Si": 0.01, "O": 0.3, "Hf": 0.02, "La": 0.02, "Nb": 0.65}, "threshold_shift_V": 0.529, "largest_force_left_eV_per_angstrom": 0.308, "dopants": {"La": {"effective_coordination_number": 5.25, "oxygen_bond_angstrom": 2.433, "share_of_its_oxygens_on_Si": 0.64, "share_of_its_oxygens_on_Hf": 0.4}, "Nb": {"effective_coordination_number": 4.61, "oxygen_bond_angstrom": 1.923, "share_of_its_oxygens_on_Si": 0.3, "share_of_its_oxygens_on_Hf": 0.5}}, "Si_O_Si_bridges": 40, "oxygens_on_one_Si": 17, "O_O_bonds": 0}, "structure_from_the_learned_potentials": {"cell_angstrom": [10.5, 10.5, 29.0], "elements": "Si Si Si Si O Si O O O O O O O O Si O Si O O O O Si Si O Si O Si Si O Si O Si O O Si O O Si Si O Si O O O Si O Si O O O O O O O O Si O O O Si O O O O O O Si O O O Si O O O O Hf Hf Hf O O Hf O Hf O Hf O O Hf O O Hf Hf O O Hf Hf O O Hf Hf O O O O Hf O O Hf O Hf O O Hf O O O O O O O Hf O O O O Hf Hf O O O O O Hf Hf O O O O O O O O Hf Hf O O La O O O O La O O Nb O La Nb O O O La La O La O", "tags": "1011010101001010100110011001000000101001000111001101111100101101010111101222222221111221111221211111112211122121212122121112112122111222121222221111111111111111111111", "positions_angstrom": [[8.241, 10.459, 11.161], [0.029, 0.477, 6.0], [4.898, 2.689, 11.648], [1.758, 0.632, 9.695], [0.359, 4.674, 5.361], [8.091, 2.93, 11.152], [9.82, 3.483, 7.383], [8.76, 1.462, 11.52], [0.684, 6.24, 7.57], [8.875, 9.214, 11.975], [0.181, 1.954, 5.348], [3.672, 9.9, 7.652], [2.642, 7.695, 9.122], [10.15, 7.222, 5.372], [4.056, 4.205, 9.118], [7.643, 7.976, 5.45], [1.745, 6.309, 8.849], [6.54, 6.491, 7.248], [8.519, 3.264, 5.08], [6.751, 10.43, 11.76], [6.013, 0.544, 18.561], [5.299, 6.483, 8.26], [2.772, 0.63, 7.051], [4.507, 0.236, 16.678], [10.044, 8.732, 12.991], [7.267, 3.893, 7.302], [9.726, 9.904, 8.521], [3.906, 8.902, 13.996], [4.418, 3.445, 7.751], [9.18, 8.419, 5.876], [9.658, 9.838, 5.201], [4.358, 3.107, 6.181], [4.987, 6.878, 5.169], [2.139, 1.494, 8.279], [1.614, 3.838, 15.162], [1.559, 10.446, 6.208], [4.595, 9.017, 12.452], [0.732, 6.16, 5.94], [6.57, 6.749, 5.66], [5.118, 9.978, 9.924], [3.713, 6.039, 5.832], [9.44, 8.628, 7.495], [3.912, 6.239, 7.436], [4.166, 3.117, 10.287], [3.944, 9.104, 9.06], [9.886, 0.488, 15.486], [8.556, 4.02, 8.257], [9.779, 0.637, 7.445], [4.168, 3.499, 12.843], [0.522, 3.056, 14.257], [2.232, 6.563, 5.439], [1.509, 1.542, 10.955], [5.268, 5.308, 9.377], [9.511, 8.551, 14.497], [8.261, 3.074, 9.54], [9.647, 9.441, 15.857], [7.074, 5.351, 5.009], [8.817, 5.601, 8.58], [8.75, 4.213, 11.834], [9.993, 3.36, 5.772], [0.46, 8.859, 16.695], [2.818, 9.917, 10.128], [3.708, 4.437, 5.484], [0.562, 9.997, 9.383], [3.584, 1.677, 6.092], [10.436, 7.266, 12.445], [7.146, 3.866, 5.678], [2.597, 4.918, 9.122], [5.121, 7.938, 8.873], [8.49, 10.06, 9.591], [5.189, 10.231, 11.493], [5.812, 2.971, 5.447], [2.533, 3.314, 18.341], [0.757, 6.787, 23.938], [7.761, 6.786, 23.931], [4.26, 0.168, 22.46], [6.009, 2.832, 23.561], [7.76, 0.169, 22.462], [6.01, 4.303, 22.168], [9.512, 6.831, 21.975], [9.509, 2.832, 23.567], [7.803, 0.452, 20.317], [4.257, 9.788, 18.584], [3.289, 10.338, 14.283], [7.877, 4.493, 18.436], [6.011, 6.83, 21.975], [9.51, 4.303, 22.177], [4.164, 4.529, 18.501], [7.748, 4.547, 16.479], [4.289, 8.263, 20.088], [7.655, 9.817, 18.394], [7.76, 5.417, 22.458], [7.756, 3.98, 23.988], [4.232, 5.753, 20.202], [0.76, 5.419, 22.463], [0.936, 9.765, 18.493], [4.21, 0.481, 20.313], [7.964, 8.232, 19.65], [0.76, 4.38, 18.545], [2.504, 1.912, 19.895], [4.27, 3.069, 20.129], [5.562, 2.8, 15.144], [2.506, 1.583, 21.978], [2.509, 9.556, 22.177], [9.496, 1.724, 19.827], [0.763, 0.444, 20.317], [7.41, 1.115, 16.534], [0.758, 0.17, 22.464], [6.012, 1.58, 21.978], [6.041, 7.155, 19.825], [2.506, 6.834, 21.98], [0.782, 4.419, 16.442], [4.26, 5.418, 22.459], [7.705, 2.983, 19.856], [4.261, 6.784, 23.933], [6.107, 5.743, 18.374], [9.509, 9.554, 22.172], [4.26, 3.977, 23.986], [2.488, 0.529, 18.401], [6.01, 9.552, 22.171], [5.959, 1.961, 19.972], [2.687, 8.478, 18.139], [7.776, 5.745, 20.325], [0.759, 1.537, 23.938], [9.543, 3.078, 18.118], [9.531, 6.945, 19.944], [2.51, 2.831, 23.564], [9.567, 0.199, 18.406], [7.758, 9.228, 23.988], [0.756, 9.229, 23.989], [0.693, 2.957, 20.04], [2.407, 5.852, 18.285], [2.549, 7.136, 19.837], [2.508, 8.082, 23.565], [4.26, 9.226, 23.988], [0.76, 3.98, 23.991], [0.81, 9.7, 12.744], [7.76, 1.537, 23.937], [0.793, 5.685, 20.313], [4.259, 1.535, 23.933], [2.51, 4.304, 22.175], [9.509, 1.583, 21.981], [6.01, 8.08, 23.561], [9.509, 8.081, 23.561], [5.6, 5.52, 14.216], [2.446, 5.125, 14.523], [6.342, 6.706, 16.072], [4.468, 1.134, 11.96], [2.705, 7.794, 13.791], [4.718, 8.179, 15.226], [5.656, 3.057, 18.017], [2.0, 7.943, 11.535], [6.493, 2.857, 11.55], [8.315, 8.937, 16.699], [5.668, 1.639, 16.633], [0.661, 8.202, 19.742], [1.926, 1.272, 13.221], [4.375, 4.248, 14.635], [9.544, 5.715, 18.372], [2.876, 2.832, 15.33], [0.781, 6.38, 10.157], [2.381, 7.055, 16.0], [9.089, 6.175, 10.732], [4.316, 5.208, 16.485], [9.145, 2.684, 15.692], [5.923, 8.494, 18.161]]}, "structure_after_r2SCAN": {"cell_angstrom": [10.5, 10.5, 29.0], "elements": "Si Si Si Si O Si O O O O O O O O Si O Si O O O O Si Si O Si O Si Si O Si O Si O O Si O O Si Si O Si O O O Si O Si O O O O O O O O Si O O O Si O O O O O O Si O O O Si O O O O Hf Hf Hf O O Hf O Hf O Hf O O Hf O O Hf Hf O O Hf Hf O O Hf Hf O O O O Hf O O Hf O Hf O O Hf O O O O O O O Hf O O O O Hf Hf O O O O O Hf Hf O O O O O O O O Hf Hf O O La O O O O La O O Nb O La Nb O O O La La O La O", "tags": "1011010101001010100110011001000000101001000111001101111100101101010111101222222221111221111221211111112211122121212122121112112122111222121222221111111111111111111111", "positions_angstrom": [[8.213, 10.359, 11.131], [0.029, 0.477, 6.0], [5.004, 2.818, 11.592], [1.742, 0.628, 9.678], [0.359, 4.674, 5.361], [8.223, 2.808, 11.264], [9.82, 3.483, 7.383], [8.869, 1.318, 11.492], [0.684, 6.24, 7.57], [8.694, 9.05, 11.957], [0.181, 1.954, 5.348], [3.672, 9.9, 7.652], [2.614, 7.709, 9.11], [10.15, 7.222, 5.372], [4.047, 4.224, 9.096], [7.643, 7.976, 5.45], [1.744, 6.318, 8.832], [6.54, 6.491, 7.248], [8.519, 3.264, 5.08], [6.733, 10.519, 11.701], [6.201, 1.296, 18.328], [5.299, 6.483, 8.26], [2.772, 0.63, 7.051], [4.799, 0.891, 16.372], [9.965, 8.665, 12.89], [7.267, 3.893, 7.302], [9.726, 9.904, 8.521], [3.816, 9.335, 13.859], [4.418, 3.445, 7.751], [9.18, 8.419, 5.876], [9.658, 9.838, 5.201], [4.358, 3.107, 6.181], [4.987, 6.878, 5.169], [2.139, 1.494, 8.279], [2.111, 4.307, 15.196], [1.559, 10.446, 6.208], [4.525, 9.252, 12.356], [0.732, 6.16, 5.94], [6.57, 6.749, 5.66], [5.129, 10.105, 9.83], [3.713, 6.039, 5.832], [9.44, 8.628, 7.495], [3.912, 6.239, 7.436], [4.171, 3.156, 10.27], [3.962, 9.14, 9.06], [9.902, 0.923, 14.829], [8.556, 4.02, 8.257], [9.779, 0.637, 7.445], [4.522, 3.873, 12.709], [0.982, 3.342, 14.552], [2.232, 6.563, 5.439], [1.403, 1.59, 10.879], [5.265, 5.314, 9.374], [9.601, 8.748, 14.461], [8.49, 3.275, 9.713], [9.762, 9.979, 15.547], [7.074, 5.351, 5.009], [8.817, 5.601, 8.58], [8.921, 3.869, 12.255], [9.993, 3.36, 5.772], [0.593, 9.642, 16.463], [2.826, 9.94, 10.136], [3.708, 4.437, 5.484], [0.57, 9.976, 9.366], [3.584, 1.677, 6.092], [10.365, 7.166, 12.482], [7.146, 3.866, 5.678], [2.587, 4.922, 9.101], [5.106, 7.928, 8.936], [8.475, 10.031, 9.563], [5.168, 10.414, 11.392], [5.812, 2.971, 5.447], [2.787, 4.085, 18.191], [1.018, 7.613, 23.695], [8.021, 7.613, 23.688], [4.521, 0.994, 22.218], [6.27, 3.659, 23.318], [8.02, 0.996, 22.219], [6.27, 5.129, 21.926], [9.773, 7.658, 21.733], [9.77, 3.658, 23.325], [8.049, 1.263, 20.064], [4.474, 10.53, 18.324], [3.08, 10.72, 14.105], [8.203, 5.274, 18.147], [6.272, 7.657, 21.732], [9.771, 5.129, 21.934], [4.435, 5.296, 18.276], [8.038, 5.25, 16.199], [4.54, 9.061, 19.856], [7.874, 10.624, 18.128], [8.021, 6.244, 22.215], [8.016, 4.806, 23.746], [4.542, 6.558, 19.971], [1.021, 6.246, 22.221], [1.163, 10.531, 18.219], [4.442, 1.268, 20.072], [8.223, 9.029, 19.382], [1.022, 5.144, 18.366], [2.761, 2.666, 19.654], [4.545, 3.858, 19.929], [6.077, 3.469, 14.854], [2.767, 2.41, 21.736], [2.769, 10.382, 21.934], [9.749, 2.516, 19.55], [1.017, 1.229, 20.058], [7.654, 1.869, 16.398], [1.018, 0.996, 22.221], [6.272, 2.406, 21.735], [6.304, 7.924, 19.567], [2.767, 7.66, 21.737], [1.331, 5.285, 16.277], [4.52, 6.245, 22.217], [7.95, 3.772, 19.546], [4.522, 7.611, 23.691], [6.416, 6.494, 18.124], [9.769, 10.381, 21.929], [4.521, 4.804, 23.744], [2.732, 1.293, 18.132], [6.271, 10.378, 21.928], [6.207, 2.742, 19.715], [2.89, 9.225, 17.916], [8.055, 6.537, 20.084], [1.02, 2.364, 23.696], [9.846, 3.867, 17.843], [9.775, 7.745, 19.7], [2.77, 3.658, 23.321], [9.804, 0.991, 18.134], [8.019, 10.055, 23.746], [1.017, 10.056, 23.746], [0.929, 3.733, 19.845], [2.692, 6.591, 18.164], [2.803, 7.948, 19.624], [2.769, 8.908, 23.322], [4.521, 10.053, 23.745], [1.02, 4.806, 23.748], [0.665, 9.657, 12.472], [8.02, 2.363, 23.695], [1.026, 6.481, 20.095], [4.52, 2.362, 23.69], [2.77, 5.131, 21.932], [9.77, 2.409, 21.739], [6.271, 8.907, 23.318], [9.769, 8.907, 23.319], [5.849, 6.183, 13.971], [2.795, 5.447, 14.175], [6.505, 7.484, 15.823], [4.531, 1.31, 11.937], [2.678, 8.155, 13.727], [4.711, 8.758, 15.094], [5.837, 3.775, 17.755], [2.004, 7.946, 11.493], [6.609, 2.847, 11.425], [8.43, 9.679, 16.452], [5.861, 2.368, 16.38], [0.896, 8.998, 19.511], [1.399, 1.332, 13.141], [4.71, 4.822, 14.358], [9.835, 6.522, 18.107], [3.512, 3.559, 15.608], [0.801, 6.348, 10.163], [2.536, 7.474, 15.892], [9.204, 5.836, 10.79], [4.561, 6.006, 16.285], [9.13, 3.381, 15.217], [6.15, 9.243, 17.923]]}, "run_times": ["melt and quench of 2 cells with the learned potential PET-MAD, 64 runs (166 atoms): 2,450 to 6,468 s each on 4 vCPUs (AMD EPYC, Intel Xeon).", "r²SCAN relaxation, 128 runs (166 atoms): 124 to 1,191 s each on 16 vCPUs (AMD EPYC, Intel Xeon).", "HSE06 single point, 4 runs (166 atoms): 526 to 824 s each on 16 vCPUs (AMD EPYC, Intel Xeon)."]}